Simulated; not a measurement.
{"formula": "V0.222Cr0.778Si2", "space_group": "P6_222", "property": "random alloy", "of": {"alloy": "V1-xCrxSi2", "x": 0.778}, "method": {"name": "r²SCAN on a special quasirandom cell of 54 atoms, at 0 K and without the entropy of mixing", "program": "The DFT code, and icet 4.0 for the arrangement", "known_error": "We have no test on such alloys, and in our tests on eight alloys of two metals, the mixing energy missed the measured or fitted one by 17 meV per atom on average, and by 48 in Cu–Au."}, "notes": ["In our tests on metals, r²SCAN made strong magnets' moments 14% too large on average, and gave moments to many that have no magnetic order, which can also shift a mixing energy.", "The cell holds only 4 V atoms, so it is a rough stand-in for a random alloy.", "The distances are means over each shared site's 10 nearest atoms.", "r²SCAN puts the magnetic metals Cr, Fe and Co too low in energy beside many of their compounds, so one that has been made can seem unstable, most of all where that element is among its competing phases. In our tests, the formation energies of CoSb, Co₂P, Zr₂Co, HfCo₂, FeGe, FeSi and Cr₃Si lay about 0.1 to 0.2 eV per atom above measured ones, but those of Pt's alloys with Cr or Fe (CrPt₃, FePt, FePt₃ and Fe₃Pt) lay about as far below."], "structure": {"cell": {"a": 4.411, "c": 6.301}, "sites": [[{"V": 0.222, "Cr": 0.778}, "3c", 0.5, 0, 0], ["Si", "6i", 0.1652, 0.3304, 0]], "relaxed_in": "r²SCAN", "starting_structure": "one between the relaxed VSi2 and CrSi2, both begun in the structure of VSi2, which is a calculated one from the Materials Project"}, "values": {"mixing_energy_meV_per_atom": 9.0, "interaction_parameter_eV_per_shared_site": 0.156, "formation_energy_eV_per_atom": -0.286, "net_spin_moment_μB_per_atom": 0.07, "mean_sizes_of_spin_moments_in_atomic_spheres_μB": {"Cr": 0.2, "V": 0.3}, "density_g_per_cm3": 5.06, "volume_Å3_per_atom": 11.8, "volume_above_vegards_law_percent": 0.2, "mean_nearest_neighbour_distances_Å": {"V–Si": 2.52, "Cr–Si": 2.51}}, "ground_state": {"method": "r²SCAN", "program": "dft", "energy_above_hull_meV_per_atom": 25}, "notes_on_the_results": {"notes": ["The cell has no gap in r²SCAN, so HSE06 wasn't run.", "Among measured and predicted phases the hull is of CrSi2 (I4/mmm) and VSi2 (P6_222), and lies 16 meV per atom below the end members in this structure, from which the mixing energy is taken.", "The mixing energy takes the end members on the cell's own k-points, and would be 9.0 meV per atom with them on their usual meshes. In our tests on small cells of metals, the k-points left errors of up to 4 meV per atom in the mixing energy.", "The cell's spins were started in the ferromagnetic order that was found for VSi2. No other start was tried, so a lower state may exist, and a real alloy's spins may be disordered. The mixing energy is taken from each end member's own lowest state, which for CrSi2 has no moments.", "The structure is the supercell's average, in VSi2's symmetry, and the atoms lie up to 0.03 Å from its sites. A learned potential took the relaxation's first steps, and DFT finished it.", "The formation energy is relative to antiferromagnetic bcc Cr, bcc V and diamond Si.", "The CrSi₂ on the hull lies 21 meV per atom below a measured form, which is in space group P6_422 (COD 1532201)."]}, "run_times": {"this_property": ["r²SCAN single point, 9 runs: from 8 s (9 atoms, 384 k-points, light settings) to 24 s (9 atoms, 968 k-points, spin-polarised) on 4 vCPUs (AMD EPYC), summing to 2.4 min.", "r²SCAN single point, 3 runs (18 atoms, 192 k-points, spin-polarised, light settings): 12 to 14 s each on 16 vCPUs (AMD EPYC), summing to 40 s.", "r²SCAN relaxation (9 atoms, 384 k-points, 5 steps): 14 s on 4 vCPUs (AMD EPYC).", "r²SCAN relaxation (9 atoms, 968 k-points, 4 steps): 7 s on 16 vCPUs (AMD EPYC).", "r²SCAN single point with band energies (9 atoms, 968 k-points, bands at 182 k-points, spin-polarised): 20 s on 16 vCPUs (Intel Xeon).", "The learned potential PET-OMat, first guess at the structure, which DFT may not use (9 atoms): 9 s on 4 vCPUs (AMD EPYC).", "r²SCAN single point, 3 runs (9 atoms): from 9 s (108 k-points, spin-polarised) to 11 s (600 k-points) on 4 vCPUs (AMD EPYC), summing to 30 s.", "r²SCAN single point, 3 runs: from 25 s (9 atoms, 1,008 k-points) to 5.0 min (54 atoms, 168 k-points, spin-polarised) on 16 vCPUs (AMD EPYC), summing to 6.2 min.", "r²SCAN relaxation (9 atoms, 245 k-points, 5 steps): 10 s on 4 vCPUs (AMD EPYC).", "r²SCAN relaxation (54 atoms, 75 k-points, spin-polarised, 5 steps): 4.5 min on 16 vCPUs (AMD EPYC).", "r²SCAN single point with band energies, 3 runs (9 atoms, 245 k-points): from 7 s (bands at 9 k-points) to 12 s (bands at 111 k-points) on 4 vCPUs (AMD EPYC), summing to 27 s.", "The learned potential PET-OMat, relaxations of the shaken end members, with the choice of their supercell (54 atoms): 22 s on 4 vCPUs (AMD EPYC).", "icet and the learned potential PET-OMat, search for a special quasirandom structure, and its relaxation to start DFT from (54 atoms): 16 s on 4 vCPUs (AMD EPYC).", "Together these used 3.4 vCPU-hours.", "Its runs, timed or not, include those on its pure end members."]}}